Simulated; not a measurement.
{"formula": "ZrTi5", "space_group": "P-62m", "property": "optical response and colour of a metal", "method": {"name": "r²SCAN", "program": "dft", "known_error": "In our tests on 21 metals, its reflectance near 633 nm missed the measured one by 4 percentage points in the median, but by 19 to 28 in copper, TiN and AuAl₂, and in an earlier test by 38 in VN."}, "notes": ["The spectrum is that of independent particles, without local fields or spin–orbit coupling. The free electrons' damping isn't calculated, but taken as 0.1 eV. The transitions between bands are smeared by 0.1 eV, and their lifetimes, which would smooth peaks and dips, are left out.", "A reflectance is a flat surface's at normal incidence, and the colour is that of its mirror reflection in daylight. They and ε are means over polarisations. The film is free-standing and has that mean ε, and the sunlight is AM1.5G. The sphere is far smaller than the wavelength, and a value for a range is a mean over photon energy. The dip is the lowest clear local minimum from 390 to 750 nm, and its place is only rough.", "The lowest plasmon is taken as the first energy at which ε₁ rises through zero with an ε₂ under 2, or under 5 if that zero is sharp. The strongest peak of energy loss can lie far higher. Over 8 eV ε₁ often grazes zero, so the plasmon can be many eV wide, and another zero could have counted. Its energy hasn't been tested against measurement."], "caution": "The crystal's structure or ground state is in some doubt; see the notes after the results.", "values": {"unscreened_plasma_energy_of_free_electrons_eV": 3.25, "least_unscreened_plasma_energy_over_polarisations_eV": 3.11, "polarisation_of_plasmon_and_onset": "none, as they are those of the mean ε", "lowest_plasmon_eV": 9.31, "interband_onset_eV": null, "reflectance_percent": {"450 nm": 59, "550 nm": 60, "633 nm": 61, "650 nm": 61}, "permittivity_at_633_nm": {"ε1": -0.02, "ε2": 31}, "dip_in_reflectance": {"wavelength_nm": 390, "reflectance_percent": 53}, "interband_ε2": {"0.5 eV": 48, "0.75 eV": 47, "1 eV": 46, "1.25 eV": 40, "1.5 eV": 35, "2 eV": 30, "3 eV": 15, "5 eV": 7.4}, "plasmonic_quality_−ε1/ε2_at_633_nm": 0.0, "colour_CIELAB": {"L*": 82, "a*": -1, "b*": 2, "C*": 2}, "sunlight_absorbed_by_an_opaque_piece_percent": 39, "daylight_through_a_10_nm_film_percent": 16, "width_of_hyperbolic_range_eV": 0.0, "absorption_of_a_small_sphere_in_water_um2_per_um3": {"400 to 700 nm": 12, "700 to 1350 nm": 3.6}, "mean_interband_ε2_from_800_to_2500_nm": 44}, "structure": {"cell": {"a": 5.195, "c": 4.709}, "sites": [["Zr", "1a", 0, 0, 0], ["Ti", "2c", "1/3", "2/3", 0], ["Ti", "3g", 0.3534, 0, 0.5]], "relaxed_in": "r²SCAN", "starting_structure": "a calculated one from the Open Quantum Materials Database"}, "ground_state": {"method": "r²SCAN", "program": "dft", "energy_above_hull_meV_per_atom": 43, "magnetic_order": "none"}, "notes_on_the_results": {"notes": ["The free electrons' plasma energy is 3.25 eV (3.3 across c and 3.1 along c). The mean ε₁ first rises through zero at 0.47 eV, but with an ε₂ of 56 that is too damped to count as a plasmon. The lowest zero that is sharp, or has little loss, is the plasmon at 9.31 eV.", "Up to 8 eV, the mean ε₂ of the transitions between bands has a local peak of 5.2 at 7.3 eV. It is already over 1 at 0.3 eV, the lowest energy that is looked at, so no onset is given. A clear window, in which it stays under 1 just above the plasmon, is looked for only where the plasmon lies under 5 eV.", "At 633 nm, by axis, ε is 3.7 + 35i across c and −7.6 + 22i along c.", "The absorption of a small sphere of it in water has no strong, clear peak between 0.5 and 5 eV, but rises to 60 μm² per μm³ by 5 eV. The sphere's plasmon needs ε₁ near −3.5 and a small ε₂.", "From 0.84 eV to 2.07 eV, ε₁ is negative for one polarisation and positive for another, and that is the widest of several such stretches. But to count as hyperbolic it has to be larger in size than ε₂ in both, and no such range is 0.05 eV wide. Within that stretch it comes nearest at 1.72 eV, where ε is 11 + 30i across c and −13 + 26i along c.", "The remaining notes are on the crystal's structure and ground state.", "Another structure of this formula, one from OQMD in space group C2/c, lies 16 meV per atom below the crystal."]}, "run_times": {"this_property": ["r²SCAN single point with independent-particle optics (6 atoms, 9×9×9 k-mesh, 63 empty bands, k·p interpolation between the k-points): 7.2 min on 4 vCPUs (AMD EPYC)."]}}